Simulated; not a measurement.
{"formula": "Cs2PtBr4Cl2", "space_group": "I4/mmm", "property": "Bader charges", "method": {"name": "r²SCAN+rVV10, with Bader's analysis of the density", "program": "our DFT code", "known_error": "In our tests on over 100 crystals, our DFT code's and VASP's mean charges of an element differed by 0.01 e in the median, and by about 0.3 e at most, in perchlorates, where our DFT code's match a calculation with all the electrons."}, "notes": ["A Bader charge is not an oxidation state: in a salt it's usually smaller, and in an alloy it also counts how the atoms share the space.", "Our own script averages the atoms' charges, and gives any maximum of the density on a bond between two like atoms of a non-metal or metalloid to those atoms.", "The values leave out spin–orbit coupling.", "The remaining notes are on the crystal's structure and ground state.", "In our tests on compounds of Rh, Ir, Pd, Pt or Au with oxygen or a halogen, the gap in r²SCAN+rVV10 was typically 30 to 50% narrower than HSE06's, which may itself be too wide."], "structure": {"cell": {"a": 7.323, "c": 10.646}, "sites": [["Cs", "4d", 0, 0.5, 0.25], ["Pt", "2a", 0, 0, 0], ["Br", "8h", 0.2402, 0.2402, 0], ["Cl", "4e", 0, 0, 0.2201]], "relaxed_in": "r²SCAN+rVV10", "starting_structure": "a calculated one from the Alexandria database"}, "values": {"mean_charges_e": {"Cs": 0.85, "Pt": 0.81, "Br": -0.38, "Cl": -0.49}, "mean_basin_volumes_Å3": {"Cs": 35.6, "Pt": 15.4, "Br": 34.4, "Cl": 30.1}}, "ground_state": {"method": "r²SCAN+rVV10", "program": "our DFT code", "energy_above_hull_meV_per_atom": 4, "magnetic_order": "none"}, "run_times": {"this_property": ["Our DFT code, r²SCAN+rVV10 single point with Bader charges (9 atoms, 5×5×5 k-mesh): 28 s on 4 vCPUs (Intel Xeon)."]}}